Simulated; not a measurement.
{"formula": "Ag2F5", "space_group": "P-1", "property": "surface energy and band edges", "of": {"face": "(1 0 -2)", "termination": "F, with F at 0.12 Å and F at 0.49 Å beneath it as cut"}, "method": {"name": "r²SCAN on a slab, with HSE06 for the band edges that are marked so", "program": "dft", "known_error": "Magnets with a gap are untested, and on ten faces of other crystals ionisation energies were on average 0.8 eV too low in r²SCAN and 0.4 eV off in HSE06, and up to 1.7 and 1.1 too low."}, "notes": ["The slab was started in the crystal's magnetic order, and no other was tried at the face.", "The moments are sizes, for each element's outermost atoms, however deep those lie. Each is within a sphere whose radius is about 0.4 of its atom's shortest bond, so a change in that bond at the face changes the value by that alone.", "The cut parts a slightly buckled plane of atoms, and a face that ends in the whole plane can have very different values.", "The cut breaks 5.6 Ag–F (2.12 to 2.24 Å) bonds per nm², besides 3.7 Ag–F (2.61 to 2.70 Å) contacts, for the two new faces together.", "The slab's atoms weren't shaken in DFT, so any distortion that orders the orbitals at the face may have been missed. In our tests with a U on six faces whose ions have a choice of orbitals, shaking lowered two surface energies, by 12 and 23%.", "The slab is bare and stoichiometric. A learned potential (PET-OMat) chose its cut and starting positions, from which r²SCAN relaxed it, with its middle held. A reconstruction may have been missed.", "The remaining notes are on the crystal's structure and ground state.", "r²SCAN can choose the wrong magnetic order, or give one to a crystal that really has none."], "caution": "Some of these results are doubtful; see the notes after them.", "values": {"surface_energy_J_per_m2": 0.29, "ionisation_energy_eV": 8.38, "electron_affinity_eV": 7.94, "ionisation_energy_hse06_eV": 9.36, "electron_affinity_hse06_eV": 7.53, "gap_at_face_eV": 0.43, "tensile_surface_stress_averaged_over_directions_N_per_m": 0.5, "outer_atoms_move_out_from_slab_middle_A": {"F": -0.02}, "moment_within_spheres_of_topmost_atoms_μB": {"Ag": 0.01}, "their_moment_within_spheres_in_the_crystal_μB": {"Ag": 0.01}}, "structure": {"cell": {"a": 4.923, "b": 7.373, "c": 11.178, "alpha": 88.72, "beta": 90.75, "gamma": 105.72}, "sites": [["Ag", "1a", 0, 0, 0], ["Ag", "1b", 0, 0, 0.5], ["Ag", "1c", 0, 0.5, 0], ["Ag", "1g", 0, 0.5, 0.5], ["Ag", "2i", 0.455, 0.2876, 0.2672], ["Ag", "2i", 0.4561, 0.7786, 0.2517], ["F", "2i", 0.0151, 0.6594, 0.6355], ["F", "2i", 0.069, 0.7766, 0.9234], ["F", "2i", 0.1164, 0.6256, 0.1599], ["F", "2i", 0.1639, 0.7304, 0.4079], ["F", "2i", 0.2103, 0.0551, 0.6595], ["F", "2i", 0.3092, 0.1677, 0.9133], ["F", "2i", 0.3439, 0.0497, 0.1845], ["F", "2i", 0.3878, 0.1457, 0.4191], ["F", "2i", 0.4414, 0.4749, 0.6483], ["F", "2i", 0.47, 0.5724, 0.8803]], "relaxed_in": "r²SCAN", "starting_structure": "a measured one from the Crystallography Open Database", "slab": {"atoms": 140, "thickness_A": 18.1, "surface_cell": {"a": 7.37, "b": 14.8, "gamma": 99.4}}}, "ground_state": {"method": "r²SCAN", "program": "dft", "energy_above_hull_meV_per_atom": 0, "magnetic_order": "ferrimagnetic"}, "notes_on_the_results": {"notes": ["Relaxing forms new Ag–F bonds of 2.16 Å in place of severed ones.", "It moves F atoms by up to 1.2 Å, so the values are of a face that has rearranged, and may no longer end as it was cut.", "The remaining notes are on the crystal's structure and ground state.", "Its opposed Ag moments are equal, as in an antiferromagnet, and it counts as ferrimagnetic only because no symmetry relates their sites.", "Against the structure on which the magnetic orders were first compared, the lowest one's relaxation strains the crystal by up to 1.1% and shifts atoms by up to 0.15 Å.", "Without a U, the gap in r²SCAN of a compound with moments on an open d shell can be several times too narrow."]}, "run_times": {"this_property": ["The learned potential PET-OMat, first guess at the structure, which DFT may not use (28 atoms): 16 s on 4 vCPUs (AMD EPYC).", "The learned potential PET-OMat, screening and relaxations of candidate slabs, 4 runs: from 2.5 min (at most 96 atoms, 1 face) to 8.0 min (at most 96 atoms, 14 faces) on 16 vCPUs, summing to 20 min.", "r²SCAN relaxation in a fixed cell, 10 runs (spin-polarised, cell with vacuum): from 58 s (28 atoms, 15 k-points, 8 steps) to 8.8 min (56 atoms, 40 k-points, 11 steps) on 16 vCPUs (AMD EPYC), summing to 39 min.", "r²SCAN relaxation in a fixed cell (140 atoms, 20 k-points, spin-polarised, cell with vacuum, 8 steps): 10 min on 32 vCPUs (AMD EPYC).", "r²SCAN single point, 20 runs (spin-polarised): from 28 s (28 atoms, 96 k-points) to 8.3 min (56 atoms, 88 k-points, cell with vacuum) on 16 vCPUs, summing to 78 min.", "r²SCAN single point, 3 runs (140 atoms, 40 k-points, spin-polarised, cell with vacuum): 12 to 25 min each on 32 vCPUs (Intel Xeon), summing to 52 min.", "r²SCAN single point with band energies, 3 runs (spin-polarised): from 12 s (28 atoms, 24 k-points, bands at 1 k-point) to 7.5 min (140 atoms, 8 k-points, bands at 17 k-points, cell with vacuum) on 16 vCPUs (AMD EPYC), summing to 8.1 min.", "HSE06 single point with band energies (28 atoms, 24 k-points, bands at 4 k-points, spin-polarised): 2.1 min on 16 vCPUs (AMD EPYC).", "HSE06 single point, 3 runs (spin-polarised, cell with vacuum): from 3.3 min (28 atoms, 15 k-points) to 19 min (84 atoms, 6 k-points) on 16 vCPUs (AMD EPYC), summing to 40 min.", "Together these used 83 vCPU-hours.", "These runs were for 5 cuts of its faces together."]}}